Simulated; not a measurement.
{"formula": "In2O3", "space_group": "Ia-3", "property": "point defect", "of": {"defect": "Si on In's site", "site": ["In", "8a", 0, 0, 0]}, "method": {"name": "DD-RSH-CAM supercell at one k-point, with the atoms relaxed from where r²SCAN left them after a search in PBEsol, and corrected for its size, with r²SCAN's changes of energy in a larger supercell of 160 atoms", "program": "VASP 6.6.1, with our DFT code for the band gap and the permittivities, and pydefect 0.10.1 for the correction", "known_error": "Seventeen donors' levels were 0.19 eV from measured ones on average, but the six deeper than 0.1 eV were 0.4 off and the worst 1.7; those tests had no larger supercell and no relaxation in the hybrid. This method failed a later check on impurities of many sorts, though it would have passed without the cases in Ge. It missed 6 of 24 measured levels, and we allowed at most a fifth. With each missed one put at a band edge, it was off by 19% of the gap on average, and a guess of mid-gap by 28%. That leaves out 82 more, which it hadn't settled or hadn't been run for. Of the 17 in hosts other than Ge it missed 3, and was off by 14%, against that guess's 25%."}, "notes": ["Only the nearest neighbours are listed, so longer bonds may be left out. An element's sites are numbered in the order in which the structure lists them.", "The remaining notes are on the crystal's structure and ground state.", "The gap of an oxide of Zn, Cd, In or tetravalent Sn in r²SCAN is often half the real one."], "caution": "Some of these results are doubtful; see the notes after them.", "values": {"host_band_gap_eV": 3.7, "stable_charges": [1, 0], "further_charges_may_be_stable": true, "transition_levels": [{"charges": "+1/0", "above_valence_band_eV": 3.67, "below_conduction_band_eV": 0.03, "kind": "shallow donor"}]}, "structure": {"cell": {"a": 10.158}, "sites": [["In", "8a", 0, 0, 0], ["In", "24d", 0.2839, 0, 0.25], ["O", "48e", 0.0954, 0.1402, 0.6321]], "relaxed_in": "r²SCAN", "starting_structure": "a measured one from the Crystallography Open Database"}, "ground_state": {"method": "r²SCAN", "program": "our DFT code", "energy_above_hull_meV_per_atom": 0, "magnetic_order": "none"}, "notes_on_the_results": {"notes": ["Charges from +1 to −1 were calculated, in a supercell of 80 atoms whose images lie 10.2 Å apart. There, at one mean-value k-point, away from Γ, VASP relaxed 22 defect structures with PBEsol, and then, with r²SCAN, the best at each charge that the defect held. A relaxation stops, often at its first step in the second functional, once it is predicted to gain under 4 meV more in the first or 8 meV in the second, and that gain is counted. One that runs out of steps may have up to 50 meV left. The size correction (after Kumagai and Oba) uses a static permittivity of 10.5. Each of two sites of In had its own search through the charges. The numbers here are for the site In1, on which the defect costs least in r²SCAN, to within 0.05 eV, at a charge of +1.", "VASP then relaxed the perfect cell and two of the defect's structures in DD-RSH-CAM, on the same lattice. The perfect cell's atoms moved by up to 0.02 Å, which gained 0.05 eV, and the defect's structures were given the same moves beforehand. The valence-band top is the perfect cell's highest level, moved by r²SCAN's step from its k-point to the true top. The gap of 3.70 eV is DD-RSH-CAM's by our DFT code on r²SCAN's structure, plus the 0.01 eV by which relaxing widened it at the cell's k-point. DD-RSH-CAM's share of exact exchange falls from 100% at short range to 23% at long range, which is the inverse of the crystal's electronic permittivity, and is half way between at 0.3 Å.", "With r²SCAN, VASP also relaxed the states that are stable or nearly so in a larger supercell, of 160 atoms whose images lie 14.4 Å apart, and corrected them likewise. That changed their energies by −0.06 eV at +1. DD-RSH-CAM wasn't run in that cell, and its energies at those charges are given the same changes.", "As the Fermi level rises through the gap, the defect's charge goes from +1 to 0. (+1/0) is shallow: no deeper state of its electron was found, and a hydrogen-like model with a calculated band mass of 0.21 free-electron masses binds it by roughly 0.026 eV. No negative state was found to be stable in the gap.", "Counting from the valence-band top, the study from r²SCAN's energies, in HSE06's gap of 2.6 eV, has (+1/0) shallow, about 0.026 eV from the conduction-band bottom by a hydrogen-like model.", "At a charge of +1, it has 6 O at 1.86 Å, where In had 6 O at 2.18 Å.", "In DD-RSH-CAM some of the charge is in a band at a charge of 0, so that state is left out.", "The defect's own relaxation in DD-RSH-CAM gained 0.02 eV at +1.", "At a charge of −1 the extra electrons spread widely from each of the search's usual starting structures that settled in PBEsol, whose conduction band lies too low. So three distorted starting structures were relaxed again at a k-point where that band lies 1.64 eV higher. None gave a settled structure with those electrons localised in the gap. A DX centre isn't ruled out.", "The levels on the other site are only for information, and are from r²SCAN's energies in the first supercell, counted from HSE06's valence-band top. On In2 it costs 0.38 eV more in mid-gap, and has (+1/0) shallow, about 0.026 eV from the conduction-band bottom by a hydrogen-like model.", "These further numbers aren't settled. A state at a charge of 0 isn't counted, since some of the charge is in a band. If it is counted, then by DD-RSH-CAM's own states, at +1 and 0, (+1/0) lies 0.35 eV inside the conduction band. The energy of so spread an electron depends on the cell. At its one k-point, the perfect crystal's lowest empty level lies 0.98 eV above the conduction-band bottom, and the electron gains up to 0.41 eV by exchange with itself.", "A shallow level's depth isn't the hybrid's own, since the model takes its mass and permittivity from the study in r²SCAN. In our tests on nine oxides of Zn, Cd or main-group metals, DD-RSH-CAM's gap was always wider than the measured one, by 0.7 eV on average. So this gap may be too wide, and levels may lie nearer one edge or both than is given.", "The functionals r²SCAN, HSE06 and DD-RSH-CAM agree that this defect can turn positive (a donor level), and that it is stable at a charge of +1 and 0. A level counts here however deep it is, and needn't dope the crystal. Further charges may be stable in each. The one level that can be compared is (+1/0): r²SCAN, HSE06 and DD-RSH-CAM make it shallow by the same hydrogen-like model, and differ by under 1% of the gap. These results aren't independent: each hybrid starts from r²SCAN's structures and spins and tries no other charge, and r²SCAN takes HSE06's band edges.", "Across a series of dopants on In's site in this crystal, r²SCAN and HSE06 mostly agree on the trend of the levels that both give as values. Among 13 dopants, 40 pairs of those levels have the same charges and lie at least 5% of the gap apart in some functional, and both put 38 of these pairs in the same order. That leaves out any level that one of them doesn't settle, on which they may agree less. On whether a dopant can turn positive, negative, both or neither anywhere in the gap, they agree for 12 of the 14 whose stable charges both give. DD-RSH-CAM has too few of those levels to be compared."]}, "run_times": {"this_property": ["Our DFT code, r²SCAN DFPT permittivity and Born charges with their ground state (40 atoms, 3×3×3 k-mesh, further k-points of its own for the field's response): 66 s on 16 vCPUs (AMD EPYC).", "Our DFT code, RPA@r²SCAN dielectric matrix at one q-point with its ground state (40 atoms, 1 k-point, 2,186 empty bands, 100 eV screening cutoff): 75 s on 16 vCPUs (AMD EPYC).", "Our DFT code, DD-RSH-CAM single point (40 atoms, 3×3×3 k-mesh): 2.2 min on 16 vCPUs (AMD EPYC).", "Our DFT code, DD-RSH-CAM's screened stand-in single point with band energies (40 atoms, 3×3×3 k-mesh, bands at 4 k-points): 3.5 min on 32 vCPUs (AMD EPYC).", "Our DFT code, r²SCAN single point (40 atoms, 3×3×3 k-mesh): 7 s on 4 vCPUs (AMD EPYC).", "Our DFT code, HSE06 single point with band energies (40 atoms, 3×3×3 k-mesh, bands at 4 k-points): 1.7 min on 32 vCPUs (AMD EPYC).", "Our DFT code, r²SCAN single point with band energies (40 atoms, 32 k-points, bands at 4 k-points): 18 s on 4 vCPUs (AMD EPYC).", "Our DFT code, r²SCAN DFPT Γ-point phonons, permittivity and Born charges with their ground state (40 atoms, 3×3×3 k-mesh, further k-points of its own for the field's response): 2.6 min on 16 vCPUs (AMD EPYC).", "pydefect, finite-size charge corrections, 22 runs: 2 to 3 s each on 4 vCPUs (Intel Xeon), summing to 46 s.", "Its runs, timed or not, include those on the perfect crystal, and the semilocal search for the defect's structures."]}}